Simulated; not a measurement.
{"property": "migration barrier of a dopant or an impurity", "host": "HfZrO4", "host_structure": "ordered ferroelectric", "guest": "As", "defect": "interstitial As", "charge": -1, "unpaired_electrons": 0, "choice_of_charge": "A rough first look in r²SCAN tried the charges +5, +3, +1 and −1. This one was taken as the lowest of those over part of the gap. It needn't be the stable one at a given Fermi level.", "definition": "The highest point of the lowest path that was found on which the guest can travel without end in at least one direction, counted from the defect's lowest form (a form is a relaxed local minimum), at a fixed charge and spin. As for diffusion in equilibrium, the path needn't pass through that form, though a guest that starts there has to get out of it first. The guest may take a host atom's site while that atom stays beside it (within 3.3 Å for the lowest form, unless the path has a lower one, and about 4.7 Å on the way, or 0.3 Å more in the larger cell). It leaves out the energy to form the defect, and any trapping at others.", "method": "Plane-wave PAW DFT in our DFT code, on the host's r²SCAN lattice, with the supercell fixed and all atoms free. Forms were relaxed from many starts and joined by climbing-image elastic bands, in r²SCAN at 420 eV, in 96 sites with one mean-value k-point. The search then went on from its low forms and hops in 240 sites with the Γ point. In all it took 188 relaxations and 221 bands in r²SCAN. r²SCAN's barrier is from single points on the deciding structures, at 520 eV with one mean-value k-point. HSE06's adds to each of those the change from r²SCAN to HSE06 in the 96-site cell, where both relaxed the forms and the bands. HSE06 had no search of its own. The barrier has no spin polarisation. Single points at 420 eV, with the searches' k-points, then tested the lowest form and the highest saddle against r²SCAN's triplet and, if that lay under 2.5 eV above, against a start with opposite spins. Warnings about magnetism can come from those. A charged cell has a uniform background, and no correction, which would nearly cancel in a barrier. There is no zero-point, thermal, spin–orbit or added dispersion term.", "known_errors": "Against measured barriers of interstitials, r²SCAN missed 13 in covalent semiconductors, mostly silicon, by 0.11 eV on average (at worst 0.75 too low); 5 of H, Li and He in TiO₂, SnO₂ and In₂O₃ by 0.42 eV on average (at worst 1.15 too low); and 10 loosely measured ones, most in nitrides, by 0.43 eV on average (at worst 1.15 too low). HSE06 did about as well. None was of a halogen or in HfO₂, ZrO₂ or Al₂O₃, and a measured barrier can include trapping or be along a harder direction. The search can miss a lower form or path. A second one, with other random starts and twice the effort, moved 3 of 97 barriers by over 0.1 eV. VASP, on the same structures, came within 0.02 eV of 18 r²SCAN barriers of closed-shell defects in hosts with a gap, on average, and 0.11 at worst.", "migration_barrier_eV": {"r2SCAN": 0.57, "HSE06": 0.64}, "r2SCAN_barrier_is_for_travel": "along [0 0 1]", "directions": {"about": "These are r²SCAN's as relaxed, and those by extent count from form A. Directions and planes are in the conventional cell, and stand for their equivalents, which together may span more dimensions than one path does. All but the lowest had a lighter search, and so are upper bounds.", "r2SCAN_barriers_by_extent_of_travel_eV": {"along [0 0 1]": 0.57, "within the (0 1 0) plane": 1.39, "in all three dimensions": 2.2}}, "path": {"about": "Structures and energies here are r²SCAN's as relaxed, before the final single points, and energies count from form A. A letter stands for all of a form's copies by symmetry, and a hop may be taken either way. Up to five of the lowest forms are listed, with those on the path. Other atoms than those named may lie well off their sites.", "forms": {"A": {"r2SCAN_energy_eV": 0.0, "is": "As 0.7 Å from a site of O, with a displaced O atom 1.9 Å from it. Nearest to the guest are 1 O at 1.87 Å."}, "B": {"r2SCAN_energy_eV": 0.08, "is": "As between the sites. Nearest to the guest are 1 O at 1.89 Å."}, "C": {"r2SCAN_energy_eV": 0.11, "is": "As 0.7 Å from a site of O, with a displaced O atom 1.9 Å from it. Nearest to the guest are 1 O at 1.87 Å."}, "D": {"r2SCAN_energy_eV": 0.12, "is": "As between the sites. Nearest to the guest are 1 O at 1.87 Å and 1 O at 2.27 Å."}, "E": {"r2SCAN_energy_eV": 0.14, "is": "As between the sites. Nearest to the guest are 1 O at 1.89 Å."}}, "hops": [{"hop": 1, "between": ["B", "B"], "largest_moves": "As by 2.7 Å", "r2SCAN_energies_along_it_eV": [0.08, 0.14, 0.13, 0.22, 0.51, 0.54, 0.57, 0.5, 0.32, 0.35, 0.08], "is_the_highest": true}], "a_sequence_of_hops_that_repeats": [1], "at_the_highest_saddle": "Nearest to the guest are 1 O at 1.90 Å and 1 O at 2.37 Å.", "r2SCAN_top_of_the_lowest_path_found_that_passes_through_A_as_relaxed_eV": 0.65}, "r2SCAN_as_relaxed_by_sites_in_the_supercell_eV": {"96": 0.65, "240": 0.57, "96, for the larger cell's form and saddle": 0.65}, "structures": {"about": "The cells are the host's r²SCAN ones. The atoms are those within 4.5 Å of the guest, in Å from it, as r²SCAN relaxed them. The saddle needn't lie beside the lowest form.", "space_group": "Pc (7)", "conventional_cell_ang": [[5.079, 0.0, 0.0], [0.0, 5.051, 0.0], [-0.016, 0.0, 5.266]], "supercell_ang": [[10.173, -10.103, -5.266], [-10.173, -10.103, 5.266], [-5.046, -10.103, -10.531]], "lowest_form": ["As 0.00 0.00 0.00", "O -1.28 -1.35 0.22", "O 1.48 1.86 -0.54", "Hf 0.69 0.15 -2.37", "Zr -2.42 0.51 0.66", "Hf 0.36 -2.37 1.06", "O -1.33 2.32 -0.27", "O 2.46 -0.46 -1.31", "O -1.10 1.41 2.23", "Zr 2.76 0.43 0.61", "Hf 0.20 2.77 0.99", "O -0.49 -1.42 -2.58", "O 1.49 1.44 2.23", "O 2.28 -1.39 1.47", "O -0.38 -1.28 2.76", "O -3.15 -0.51 -1.13", "O 1.54 -3.23 -0.44", "O -0.89 1.40 -3.21", "Zr -2.27 -2.21 -1.85", "Hf 0.21 0.47 3.64", "O -1.02 -3.51 -0.73", "O -3.28 -1.09 1.71", "O 1.72 1.60 -3.27", "Zr -2.25 2.80 -1.96", "O -3.71 1.81 -0.42", "Zr 2.90 -2.31 -2.00", "O 1.90 -1.08 -3.68", "O -1.00 -3.67 2.05", "O 4.07 1.83 -0.59", "Zr 2.84 2.87 -1.99"], "highest_saddle": ["As 0.00 0.00 0.00", "O -1.83 -0.36 -0.36", "O 2.08 0.32 1.08", "Zr -0.69 -2.07 -1.05", "Zr -0.59 1.38 1.94", "Hf 2.22 1.14 -0.79", "O 0.71 2.68 0.57", "O 2.30 -0.74 -1.54", "O 0.73 -2.77 0.29", "O -1.44 -0.45 2.52", "O -1.89 2.36 0.61", "Hf 2.04 -1.55 1.88", "O 0.79 2.08 -2.28", "O -1.22 -0.74 -2.85", "O -1.81 2.01 -2.03", "O -1.87 -2.76 0.60", "Hf -3.22 1.10 -0.72", "Zr -0.51 3.39 -0.98", "O 1.22 -0.49 3.55", "Zr -0.54 1.02 -3.61", "O 0.72 -2.93 -2.34", "O 0.75 2.19 3.15", "Hf -3.09 -1.53 1.88", "O -3.97 0.09 1.02", "O 3.24 -2.57 0.49", "O 0.71 -2.91 2.95", "O 3.28 2.60 0.43", "Hf 2.11 -1.63 -3.37", "O 4.29 0.36 -0.38", "O -1.97 -3.17 -2.24", "O 1.35 0.07 -4.15", "O -3.97 -0.52 -1.71", "Zr -0.50 -4.02 1.63", "O -1.90 2.24 3.34", "Hf 2.01 3.51 1.94"]}, "warnings_in_any_run_including_those_set_aside": {"cutoff_below_recommended": "The cutoff of 420 eV is below the recommended 500 eV.", "changed_orbitals": "An atom's p, d or f electrons moved to other orbitals or atoms between two SCF runs.", "neb_end_point": "The first end point is at least 0.019 eV higher than another geometry on the same side of the energy maximum, so the barrier from this end point is underestimated.", "lost_moment": "An atom or the cell lost its initial magnetic moment."}, "run_times": ["a first look at one charge, with several r²SCAN relaxations side by side, in our DFT code (97 atoms): 358 s on 16 vCPUs (AMD EPYC).", "a stretch of the search, which is many r²SCAN relaxations and elastic bands, in our DFT code, 8 runs (97 to 241 atoms): 1,557 to 6,560 s each on 16 vCPUs (AMD EPYC).", "r²SCAN single point, in our DFT code, 2 runs (97 atoms): 30 to 33 s each on 16 vCPUs (AMD EPYC).", "r²SCAN single point, at the higher cutoff and on the finer mesh, in our DFT code, 7 runs (241 atoms): 70 to 110 s each on 16 vCPUs (AMD EPYC).", "relaxations in r²SCAN and then in HSE06, in our DFT code, 3 runs (97 atoms): 126 to 171 s each on 16 vCPUs (AMD EPYC).", "elastic bands in r²SCAN and then in HSE06, with their ends' relaxations, in our DFT code, 4 runs (97 atoms): 926 to 1,522 s each on 16 vCPUs (AMD EPYC).", "HSE06 single point, in our DFT code (97 atoms): 89 s on 16 vCPUs (AMD EPYC).", "r²SCAN single points that test a closed shell against spin-polarised states, in our DFT code (241 atoms): 349 s on 16 vCPUs (AMD EPYC).", "r²SCAN and HSE06 single points that test a closed shell against spin-polarised states, in our DFT code, 2 runs (97 atoms): 498 to 565 s each on 16 vCPUs (AMD EPYC)."]}